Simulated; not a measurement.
{"material": "amorphous SiO₂/largely crystalline HfO₂ with an oxide layer of 75% Ce and 25% V", "family": "dipole layers between amorphous silica and largely crystalline hafnia", "design": {"dopant": "V", "codopant": "Ce", "share": 75}, "added_cations_1e14_per_cm2": {"Ce": 5.44, "V": 1.81}, "method": "Learned potentials made this structure. NEP89 quenched the two films, and PET-MAD relaxed them, and then, with every mass set to 25 u, melted the middle of the stack at 5000 K, held it at 3200 K for 4.5 ps, cooled it to 1400 K in 9 ps and then to 100 K, and relaxed it. r²SCAN at 500 eV (PAW, Γ point, dipole correction) then relaxed it for up to 12 steps, towards 0.12 eV/Å. Atoms tagged 0 stayed where the potentials put them, and those tagged 2 moved as one body. The undoped stacks' and crystalline oxides' values were calculated beforehand in the DFT code, with the same PAW files. A threshold shift is the vacuum step of a blank, which is the same stack with a layer of HfO₂, less this stack's.", "check_against_measurements": "This method missed its check: for six elements, differences between mean shifts were 0.32 V off, where 0.25 was allowed and predicting no change gives 0.44. That supports a large change's direction, and not its size. The other quantities are unchecked. No measured shift was compared for Ce. No measured shift was compared for V.", "limits": "There is no silicon channel, gate metal or fixed charge, and the layer was put at the interface by hand. The potentials have no explicit long-range electrostatics. PET-MAD's energies favour large dipoles more than r²SCAN's do, so it probably exaggerates differences between layers. The slab's free faces can set its gap. The melt's height is fixed by an assumed volume for each oxide, which the added thickness mostly repeats.", "note": "This is one small glass. Its step scatters from glass to glass by 0.6 to 1.2 V, depending on the layer, so only the mean of many is a prediction. A state's shares are as the DFT code divides it among the atoms, and another division would give other shares.", "zero_of_the_shifts": "The blank only adds HfO₂ to HfO₂, which should shift nothing, yet its vacuum step lies 0.26 ± 0.05 V from that of the stack with no layer, for an unknown cause. So the zero of these shifts is unsure by about that much, and those from the blank were mostly more negative than the measured ones.", "threshold_shift_of_all_cells_V": {"mean": -0.461, "standard_error": 0.061, "cells": 122, "mean_from_the_stack_with_no_layer": -0.198}, "r2SCAN": {"vacuum_step_hafnia_less_silica_eV": -1.388, "slab_gap_eV": 1.783, "highest_filled_state_shares": {"O": 0.84, "Si": 0.0, "Hf": 0.02, "Ce": 0.14, "V": 0.0}, "lowest_empty_state_shares": {"O": 0.03, "Si": 0.0, "Hf": 0.0, "Ce": 0.97, "V": 0.0}, "threshold_shift_V": -0.22, "largest_force_left_eV_per_angstrom": 0.117, "dopants": {"Ce": {"effective_coordination_number": 4.75, "oxygen_bond_angstrom": 2.206, "share_of_its_oxygens_on_Si": 0.43, "share_of_its_oxygens_on_Hf": 0.54}, "V": {"effective_coordination_number": 4.06, "oxygen_bond_angstrom": 1.744, "share_of_its_oxygens_on_Si": 0.0, "share_of_its_oxygens_on_Hf": 0.78}}, "Si_O_Si_bridges": 42, "oxygens_on_one_Si": 12, "O_O_bonds": 0}, "structure_from_the_learned_potentials": {"cell_angstrom": [10.5, 10.5, 30.0], "elements": "O O O Si O Si O Si O O O Si Si O Si O Si O O Si O O O Si Si O O O Si Si O Si O Si O Si O Si O Si O O Si O Si O O O O Si O O O O O O O O O O Si O Si O Si O O O O O Si O Hf Hf O Hf O O O O O O Hf O Hf Hf O Hf O Hf O O O O O Hf Hf Hf O O Hf O Hf O O O O Hf Hf O O O Hf O O O Hf O O Hf O O O Hf O O O O O O Hf O Hf O O O Hf O O Hf O O Hf O Ce O O Ce Ce O O V O O O Ce O O O O Ce O V Ce O O O O O", "tags": "1110100110100011111010010000001110010101011001001011010100111100100011102221121221221211112211121112121211212121221211222122212121112122121212211111111111111111111111111", "positions_angstrom": [[2.522, 5.774, 10.088], [7.14, 1.315, 12.319], [5.365, 9.353, 15.799], [3.048, 6.274, 8.662], [7.057, 6.348, 11.942], [3.704, 4.766, 6.197], [3.866, 1.414, 7.707], [7.132, 2.838, 12.918], [10.47, 9.17, 12.812], [5.513, 8.206, 5.582], [7.04, 2.414, 18.881], [8.765, 9.824, 6.515], [5.03, 0.634, 8.524], [2.208, 0.648, 5.758], [0.222, 10.42, 13.852], [3.348, 3.857, 14.598], [5.614, 7.026, 9.187], [4.763, 0.324, 10.058], [8.907, 1.792, 9.875], [8.962, 6.721, 6.706], [2.406, 9.71, 10.152], [8.94, 5.704, 7.986], [10.147, 10.12, 5.67], [2.07, 6.415, 11.501], [7.987, 1.631, 8.502], [7.657, 6.452, 5.736], [0.04, 3.918, 9.143], [5.44, 9.821, 7.633], [5.764, 9.775, 6.026], [8.961, 4.293, 8.782], [2.773, 8.528, 14.908], [7.09, 7.935, 11.605], [0.976, 1.36, 9.41], [3.611, 1.467, 6.107], [2.461, 5.691, 5.594], [2.974, 10.096, 14.485], [8.666, 0.412, 7.705], [10.111, 2.766, 13.053], [1.766, 6.825, 7.841], [1.128, 10.236, 9.341], [6.324, 6.992, 7.78], [8.094, 4.566, 10.132], [1.961, 4.538, 14.047], [6.371, 1.542, 8.574], [6.106, 6.777, 6.174], [9.844, 1.238, 13.584], [8.414, 3.063, 7.852], [5.112, 5.533, 5.771], [3.164, 7.535, 11.934], [1.471, 6.856, 6.232], [6.206, 8.133, 10.2], [10.396, 9.505, 10.107], [4.819, 0.511, 5.43], [1.803, 5.814, 15.042], [8.879, 8.308, 7.111], [6.311, 3.862, 11.945], [3.632, 4.993, 7.818], [3.628, 3.132, 5.784], [0.595, 7.146, 11.361], [0.212, 2.72, 11.55], [10.195, 8.505, 11.348], [8.622, 8.224, 11.31], [1.202, 9.896, 6.177], [1.726, 8.403, 5.697], [6.806, 5.057, 10.992], [1.096, 9.805, 7.781], [4.09, 7.516, 8.861], [7.354, 10.024, 5.698], [8.645, 3.458, 13.079], [2.036, 5.189, 12.543], [10.432, 2.447, 9.987], [10.402, 6.494, 5.964], [4.202, 9.396, 24.136], [9.459, 9.391, 24.148], [5.349, 0.643, 24.57], [3.171, 8.804, 17.063], [9.28, 4.073, 17.126], [0.422, 2.391, 22.751], [1.773, 5.997, 18.949], [5.674, 5.895, 22.751], [5.345, 4.145, 24.565], [9.59, 4.185, 20.326], [4.198, 5.892, 24.135], [8.205, 2.391, 22.565], [8.27, 5.75, 16.993], [1.54, 0.643, 23.033], [4.308, 0.585, 20.585], [8.48, 5.909, 20.427], [10.015, 9.695, 18.992], [8.314, 2.504, 20.442], [0.425, 9.392, 22.752], [8.2, 5.894, 22.564], [1.541, 3.42, 16.761], [9.655, 0.695, 20.926], [2.967, 0.185, 16.018], [1.534, 7.641, 23.029], [3.084, 5.974, 20.434], [2.965, 2.241, 20.462], [1.686, 0.524, 20.91], [2.908, 0.647, 24.508], [0.62, 7.694, 19.069], [0.102, 7.637, 24.563], [5.845, 4.135, 18.595], [5.344, 7.643, 24.566], [1.75, 1.843, 18.881], [4.157, 4.249, 17.321], [8.163, 0.643, 24.526], [5.767, 7.623, 19.031], [4.199, 2.392, 24.137], [4.228, 10.421, 13.503], [2.948, 5.889, 22.546], [4.341, 7.177, 17.306], [1.536, 4.141, 23.03], [2.953, 9.404, 22.548], [6.267, 8.964, 12.514], [5.68, 9.396, 22.756], [5.746, 0.724, 19.114], [7.083, 4.136, 20.917], [2.905, 4.144, 24.504], [9.456, 2.388, 24.147], [0.42, 5.89, 22.747], [7.107, 7.658, 17.22], [8.159, 7.643, 24.521], [6.79, 4.143, 23.047], [0.102, 4.14, 24.565], [6.009, 6.859, 14.79], [2.952, 2.39, 22.547], [6.972, 9.505, 19.054], [2.906, 7.645, 24.498], [9.167, 6.67, 15.489], [3.222, 9.39, 20.411], [4.817, 5.594, 19.556], [9.454, 5.889, 24.146], [9.584, 7.691, 20.546], [8.158, 4.142, 24.521], [8.208, 9.4, 22.565], [8.381, 9.391, 20.46], [0.106, 0.64, 24.568], [1.281, 7.846, 17.052], [6.794, 0.644, 23.05], [7.1, 0.727, 20.9], [5.679, 2.393, 22.757], [6.789, 7.644, 23.048], [1.786, 7.702, 20.87], [4.546, 5.511, 15.696], [4.498, 2.795, 19.422], [4.542, 9.416, 18.611], [0.475, 7.577, 15.09], [6.394, 0.319, 14.033], [2.05, 9.305, 18.792], [9.775, 1.944, 18.891], [0.244, 0.689, 19.557], [2.16, 4.105, 20.841], [6.477, 4.791, 16.693], [4.327, 7.743, 20.535], [4.105, 9.34, 11.354], [7.192, 5.806, 18.886], [6.416, 2.518, 14.341], [7.051, 7.634, 20.825], [5.681, 5.573, 9.913], [3.26, 2.307, 16.823], [0.688, 3.518, 13.988], [6.607, 8.228, 15.655], [0.399, 4.081, 18.38], [5.069, 1.392, 17.315], [7.722, 9.211, 14.817], [1.789, 0.298, 13.618], [9.677, 6.275, 18.489], [0.05, 9.719, 15.272]]}, "structure_after_r2SCAN": {"cell_angstrom": [10.5, 10.5, 30.0], "elements": "O O O Si O Si O Si O O O Si Si O Si O Si O O Si O O O Si Si O O O Si Si O Si O Si O Si O Si O Si O O Si O Si O O O O Si O O O O O O O O O O Si O Si O Si O O O O O Si O Hf Hf O Hf O O O O O O Hf O Hf Hf O Hf O Hf O O O O O Hf Hf Hf O O Hf O Hf O O O O Hf Hf O O O Hf O O O Hf O O Hf O O O Hf O O O O O O Hf O Hf O O O Hf O O Hf O O Hf O Ce O O Ce Ce O O V O O O Ce O O O O Ce O V Ce O O O O O", "tags": "1110100110100011111010010000001110010101011001001011010100111100100011102221121221221211112211121112121211212121221211222122212121112122121212211111111111111111111111111", "positions_angstrom": [[2.513, 5.788, 10.092], [7.117, 1.293, 12.295], [5.267, 9.406, 15.82], [3.048, 6.274, 8.662], [6.996, 6.318, 11.957], [3.704, 4.766, 6.197], [3.866, 1.414, 7.707], [7.1, 2.827, 12.855], [10.425, 9.223, 12.805], [5.513, 8.206, 5.582], [6.996, 2.49, 18.91], [8.765, 9.824, 6.515], [5.03, 0.634, 8.524], [2.208, 0.648, 5.758], [0.173, 10.464, 13.852], [3.288, 3.836, 14.631], [5.612, 7.026, 9.183], [4.736, 0.313, 10.052], [8.902, 1.798, 9.879], [8.962, 6.721, 6.706], [2.372, 9.66, 10.169], [8.94, 5.704, 7.986], [10.147, 10.12, 5.67], [2.086, 6.407, 11.523], [7.987, 1.631, 8.502], [7.657, 6.452, 5.736], [0.04, 3.918, 9.143], [5.44, 9.821, 7.633], [5.764, 9.775, 6.026], [8.961, 4.293, 8.782], [2.716, 8.575, 14.907], [7.069, 7.906, 11.625], [0.962, 1.331, 9.442], [3.611, 1.467, 6.107], [2.461, 5.691, 5.594], [2.924, 10.136, 14.472], [8.666, 0.412, 7.705], [10.07, 2.8, 13.034], [1.766, 6.825, 7.841], [1.106, 10.208, 9.348], [6.324, 6.992, 7.78], [8.09, 4.577, 10.13], [1.927, 4.543, 14.056], [6.371, 1.542, 8.574], [6.106, 6.777, 6.174], [9.8, 1.282, 13.587], [8.414, 3.063, 7.852], [5.112, 5.533, 5.771], [3.205, 7.49, 11.977], [1.471, 6.856, 6.232], [6.207, 8.121, 10.21], [10.364, 9.458, 10.091], [4.819, 0.511, 5.43], [1.826, 5.857, 15.016], [8.879, 8.308, 7.111], [6.261, 3.822, 11.875], [3.632, 4.993, 7.818], [3.628, 3.132, 5.784], [0.616, 7.16, 11.433], [0.21, 2.734, 11.551], [10.18, 8.496, 11.367], [8.617, 8.153, 11.357], [1.202, 9.896, 6.177], [1.726, 8.403, 5.697], [6.783, 5.043, 10.969], [1.096, 9.805, 7.781], [4.09, 7.516, 8.861], [7.354, 10.024, 5.698], [8.598, 3.474, 13.005], [2.041, 5.158, 12.539], [10.429, 2.446, 9.99], [10.402, 6.494, 5.964], [4.175, 9.475, 24.165], [9.432, 9.47, 24.177], [5.322, 0.722, 24.599], [3.134, 8.878, 17.075], [9.189, 4.14, 17.188], [0.395, 2.47, 22.781], [1.727, 6.076, 18.982], [5.647, 5.974, 22.78], [5.318, 4.224, 24.594], [9.543, 4.271, 20.348], [4.171, 5.971, 24.164], [8.178, 2.47, 22.594], [8.215, 5.823, 17.024], [1.513, 0.722, 23.063], [4.258, 0.658, 20.594], [8.441, 5.99, 20.454], [9.965, 9.789, 19.027], [8.268, 2.592, 20.469], [0.398, 9.471, 22.782], [8.173, 5.973, 22.594], [1.462, 3.518, 16.768], [9.625, 0.778, 20.985], [2.933, 0.25, 15.992], [1.508, 7.72, 23.059], [3.037, 6.05, 20.465], [2.928, 2.325, 20.49], [1.646, 0.602, 20.932], [2.882, 0.726, 24.538], [0.581, 7.766, 19.084], [0.075, 7.716, 24.592], [5.792, 4.204, 18.613], [5.317, 7.722, 24.596], [1.72, 1.938, 18.9], [4.096, 4.301, 17.34], [8.136, 0.722, 24.556], [5.72, 7.683, 19.08], [4.172, 2.471, 24.167], [4.184, 10.419, 13.485], [2.92, 5.968, 22.576], [4.266, 7.23, 17.309], [1.509, 4.22, 23.06], [2.926, 9.482, 22.577], [6.25, 8.946, 12.531], [5.653, 9.474, 22.786], [5.707, 0.788, 19.141], [7.043, 4.214, 20.947], [2.878, 4.223, 24.533], [9.43, 2.467, 24.177], [0.393, 5.969, 22.777], [7.027, 7.72, 17.246], [8.132, 7.722, 24.55], [6.763, 4.222, 23.076], [0.074, 4.218, 24.595], [5.921, 6.919, 14.804], [2.925, 2.469, 22.576], [6.938, 9.568, 19.084], [2.878, 7.724, 24.528], [9.14, 6.715, 15.519], [3.175, 9.461, 20.433], [4.756, 5.678, 19.56], [9.427, 5.968, 24.176], [9.549, 7.772, 20.571], [8.132, 4.221, 24.55], [8.182, 9.479, 22.594], [8.344, 9.466, 20.491], [0.079, 0.719, 24.597], [1.257, 7.89, 17.059], [6.767, 0.723, 23.08], [7.066, 0.802, 20.922], [5.652, 2.472, 22.786], [6.762, 7.723, 23.077], [1.747, 7.782, 20.896], [4.434, 5.574, 15.726], [4.457, 2.886, 19.466], [4.498, 9.469, 18.636], [0.446, 7.622, 15.093], [6.357, 0.337, 14.032], [2.004, 9.372, 18.804], [9.729, 2.022, 18.93], [0.189, 0.776, 19.608], [2.12, 4.186, 20.87], [6.403, 4.884, 16.725], [4.285, 7.818, 20.572], [4.096, 9.321, 11.354], [7.14, 5.878, 18.924], [6.389, 2.524, 14.286], [7.015, 7.709, 20.855], [5.666, 5.568, 9.891], [3.17, 2.356, 16.866], [0.609, 3.584, 13.991], [6.512, 8.271, 15.691], [0.354, 4.165, 18.398], [5.0, 1.448, 17.363], [7.65, 9.231, 14.869], [1.739, 0.338, 13.612], [9.625, 6.368, 18.502], [-0.004, 9.769, 15.274]]}, "run_times": ["melt and quench of 2 cells with the learned potential PET-MAD, 64 runs (169 atoms): 2,076 to 7,426 s each on 4 vCPUs (AMD EPYC, Intel Xeon).", "r²SCAN relaxation, 126 runs (169 atoms): 527 to 4,284 s each on 16 vCPUs (AMD EPYC, Intel Xeon).", "HSE06 single point, 4 runs (169 atoms): 1,064 to 1,341 s each on 16 vCPUs (AMD EPYC, Intel Xeon).", "r²SCAN relaxation, with no result as it passed its time limit: 21,604 s on 16 vCPUs (Intel Xeon)."]}